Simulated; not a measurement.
{"formula": "ScNb0.65Ta0.35O4", "space_group": "P2/c", "property": "random alloy", "of": {"alloy": "ScNb1-xTaxO4", "x": 0.35}, "method": {"name": "r²SCAN on a special quasirandom cell of 120 atoms, at 0 K and without the entropy of mixing; the gap is HSE06's without spin–orbit coupling, self-consistent on one k-point, plus what a dense mesh adds in the end members, and with degenerate band edges averaged", "program": "The DFT code, and icet 4.0 for the arrangement", "known_error": "In our tests on 35 oxides of early transition metals to which it gave over 4 eV, HSE06's gap was always wider than the measured one, mostly an edge of absorption, by 1.0 eV on average; in 15 alloys, mostly of tetrahedral semiconductors, its bowing was 0.2 eV off on average."}, "notes": ["A point with no name holds a band edge of an end member, and in the alloy may lie on a valley's slope.", "In our tests two codes' mixing energies differed by up to 1.3 meV per atom, which here would be 0.03 eV in the interaction parameter.", "The distances are means over each shared site's 6 nearest atoms.", "Coordinates of k are in the reciprocal axes of the conventional cell."], "caution": "Some of these results are doubtful; see the notes after them.", "values": {"band_gap_eV": 5.26, "band_gap_with_spin_orbit_eV": 5.25, "gap_type": null, "valence_top_at": "near k = (0.07, 0, −0.35)", "conduction_bottom_at": "Γ", "least_direct_gap_eV": 5.26, "gaps_to_the_conduction_edge_at_other_points_eV": {"near k = (0.33, 0, 0.37)": 5.36, "near k = (0.44, 0, 0.47)": 5.38, "near k = (0.49, 0.5, 0.25)": 5.43, "near k = (0, 0.5, 0.33)": 5.45, "near k = (0.37, 0, 0.05)": 5.55, "near k = (0.49, 0.31, 0.03)": 5.59, "zone-boundary point k = (0.5, 0, 0)": 5.61}, "bowing_at_this_x_eV": 0.61, "end_members_gaps_in_this_structure_eV": {"ScNbO4": 5.13, "ScTaO4": 5.84}, "mixing_energy_meV_per_atom": 0.0, "interaction_parameter_eV_per_shared_site": -0.001, "formation_energy_eV_per_atom": -3.403, "density_g_per_cm3": 5.53, "volume_Å3_per_atom": 11.64, "volume_above_vegards_law_percent": 0.0, "mean_nearest_neighbour_distances_Å": {"Nb–O": 2.01, "Ta–O": 2.0}}, "structure": {"cell": {"a": 4.816, "b": 5.689, "c": 5.1, "beta": 91.21}, "sites": [["Sc", "2e", 0, 0.1804, 0.25], [{"Nb": 0.65, "Ta": 0.35}, "2f", 0.5, 0.6815, 0.25], ["O", "4g", 0.2359, 0.115, 0.5935], ["O", "4g", 0.2818, 0.3935, 0.0632]], "relaxed_in": "r²SCAN", "starting_structure": "one between the relaxed ScNbO4 and ScTaO4, both begun in the structure of ScNbO4, which is a calculated one from the Materials Project"}, "ground_state": {"method": "r²SCAN", "program": "dft", "energy_above_hull_meV_per_atom": 0}, "notes_on_the_results": {"notes": ["The direct and indirect gaps are too close to tell which is the smaller.", "The structure is the supercell's average, in ScNbO4's symmetry, and the atoms lie up to 0.03 Å from its sites. A learned potential took the relaxation's first steps, and DFT finished it.", "The formation energy is relative to hcp Sc (ferromagnetic in r²SCAN, unlike the real metal; the moments lower that metal by about 40 meV per Sc atom), bcc Nb, bcc Ta and O₂ molecules."]}, "run_times": {"this_property": ["r²SCAN single point, 3 runs (12 atoms): from 6 s (80 k-points) to 9 s (300 k-points) on 4 vCPUs, summing to 23 s.", "r²SCAN relaxation (12 atoms, 72 k-points, 5 steps): 10 s on 4 vCPUs (Intel Xeon 6975P-C).", "r²SCAN single point with band energies, 3 runs (12 atoms, 72 k-points): from 11 s (bands at 10 k-points) to 14 s (bands at 31 k-points) on 4 vCPUs (Intel Xeon), summing to 37 s.", "The learned potential PET-MAD, first guess at the structure, which DFT may not use (12 atoms): 13 s on 4 vCPUs (AMD EPYC).", "r²SCAN single point, 3 runs (12 atoms): from 6 s (80 k-points) to 13 s (300 k-points) on 4 vCPUs (AMD EPYC), summing to 28 s.", "r²SCAN relaxation (12 atoms, 72 k-points, 5 steps): 10 s on 4 vCPUs (AMD EPYC).", "r²SCAN relaxation (120 atoms, 2×2×2 k-mesh, 5 steps): 74 s on 16 vCPUs (AMD EPYC).", "r²SCAN single point with band energies, 2 runs: 5 s (12 atoms, 72 k-points, bands at 147 k-points) and 52 s (120 atoms, 1 k-point, bands at 10 k-points) on 16 vCPUs (AMD EPYC).", "r²SCAN single point with band energies, 4 runs (12 atoms): from 4 s (10 k-points, bands at 9 k-points) to 11 s (72 k-points, bands at 39 k-points) on 4 vCPUs (AMD EPYC), summing to 27 s.", "The learned potential PET-MAD, relaxations of the shaken end members, with the choice of their supercell (120 atoms): 79 s on 4 vCPUs (AMD EPYC).", "HSE06 single point with band energies, 4 runs (12 atoms, bands at 9 k-points): from 11 s (40 k-points) to 19 s (10 k-points) on 16 vCPUs (AMD EPYC), summing to 58 s.", "icet and the learned potential PET-MAD, search for a special quasirandom structure, and its relaxation to start DFT from (120 atoms): 61 s on 4 vCPUs (AMD EPYC).", "r²SCAN+SOC single point with band energies, 2 runs (12 atoms, 10 k-points, bands at 9 k-points): 10 s each on 4 vCPUs (AMD EPYC).", "HSE06 single point with unfolded bands (120 atoms, 1 k-point, bands at 9 k-points): 56 min on 16 vCPUs (AMD EPYC).", "Together these used 16 vCPU-hours.", "Its runs, timed or not, include those on its pure end members."]}}